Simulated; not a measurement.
{"formula": "Cr3C2", "space_group": "Pnma", "property": "relaxed structure and ground state", "method": {"name": "revPBE", "program": "dft", "in_general": "The crystal is relaxed with density functional theory in a plane-wave PAW code, using revPBE, a GGA functional, with spin. DFT starts from a learned potential's guess (PET-MAD or PET-OMat) where that lies near the starting structure, and from the starting structure too where the guess goes far. A few collinear magnetic orders are tried wherever a moment survives, and the relaxation keeps the starting symmetry unless such an order lowers it. All this is at 0 K, for perfectly ordered crystals, without zero-point energy, spin–orbit coupling, a Hubbard U or long-range dispersion forces."}, "values": {"volume_Å3_per_atom": 8.86, "density_g_per_cm3": 6.74, "formation_energy_eV_per_atom": -0.076, "band_gap_eV": 0.0, "magnetic_order": "none"}, "structure": {"cell": {"a": 5.503, "b": 2.799, "c": 11.511}, "sites": [["Cr", "4c", 0.0168, 0.25, 0.0966], ["Cr", "4c", 0.186, 0.25, 0.7263], ["Cr", "4c", 0.3675, 0.25, 0.9315], ["C", "4c", 0.0993, 0.25, 0.2972], ["C", "4c", 0.2377, 0.25, 0.5485]], "relaxed_in": "revPBE", "starting_structure": "a measured one from the Crystallography Open Database", "before_relaxation": {"space_group": "Pnma", "cell": {"a": 5.533, "b": 2.829, "c": 11.472}, "sites": [["Cr", "4c", 0.0163, 0.25, 0.0983], ["Cr", "4c", 0.1808, 0.25, 0.7265], ["Cr", "4c", 0.3691, 0.25, 0.9313], ["C", "4c", 0.0993, 0.25, 0.2939], ["C", "4c", 0.2404, 0.25, 0.5469]]}}, "measured": ["Measured at an unlisted temperature: a = 5.533 Å, b = 2.829 Å and c = 11.472 Å (Acta Chemica Scandinavica, 1969; COD 9009906). The relaxed volume is 1.3% smaller. In the measured cell, the relaxed fractional coordinates put every atom within 0.04 Å of its measured place."], "notes_on_the_results": {"notes": ["Relaxed Cr₃C₂: space group Pnma, 20 atoms in the primitive cell, 8.86 Å³ per atom, 6.74 g/cm³", "Neighbours: Cr1 has 5 C (2 at 2.02 and 3 at 2.27 to 2.60 Å, the nearest two 88° apart) and 11 Cr at 2.56 to 2.80 Å. Cr2 has 5 C (2 at 2.00, 1 at 2.07 and 2 at 2.12 Å) and 10 Cr at 2.52 to 2.80 Å. Cr3 has 5 C (2 at 2.03, 1 at 2.05 and 2 at 2.09 Å) and 9 Cr at 2.52 to 2.80 Å. C1 has 8 Cr at 2.00 to 2.60 Å. C2 has 7 Cr at 2.02 to 2.27 Å.", "Formation energy: −0.076 eV per atom, from antiferromagnetic bcc Cr (space group Im-3m) and graphite (space group P6_3/mmc).", "Magnetism: no moments. No lower state came from starting with parallel or opposed spins.", "Band gap (revPBE): none, so it is a metal. The density of states at the Fermi level, averaged over about 0.1 eV, is 0.78 per eV per atom."]}, "run_times": {"this_calculation": ["revPBE single point, 25 runs (20 atoms): from 13 s (216 k-points, light settings) to 7.8 min (144 k-points, spin-polarised, light settings) on 4 vCPUs, summing to 67 min.", "revPBE single point, 10 runs (spin-polarised, light settings): from 24 s (20 atoms, 180 k-points) to 3.2 min (40 atoms, 120 k-points) on 16 vCPUs, summing to 16 min.", "revPBE relaxation, 5 runs (20 atoms): from 29 s (252 k-points, 6 steps) to 8.8 min (200 k-points, spin-polarised, 8 steps) on 16 vCPUs, summing to 17 min.", "revPBE single point with band energies (20 atoms, 252 k-points, bands at 233 k-points): 11 s on 16 vCPUs (AMD EPYC).", "Together these used 13 vCPU-hours."]}}